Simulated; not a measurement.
{"material": "amorphous Si₅₅Zr₁₈Mg₁₆P₁₁ oxide", "family": "silicate glasses and oxynitrides", "design": {"base": "Si", "second": "Mg", "second_percent": 16, "third": "Zr", "third_percent": 18, "fourth": "P", "fourth_percent": 11, "nitrogen": 0}, "nominal_atomic_percent": {"Mg": 5.53, "O": 65.46, "P": 3.8, "Si": 19.0, "Zr": 6.22}, "method": "One cell of this glass, which learned potentials quenched from the melt and DFT then relaxed. One cell's values scatter about the glass's. Springs kept the hot anions from pairing. So fast a quench leaves more disorder than a real glass has, and the composition may really crystallise or unmix. VASP then calculated the cells in r²SCAN+rVV10 at one k-point, without spin. A cell counts as relaxed if no force is over 0.15 eV/Å. A learned potential proposes how the ions follow a strain or a field, and directions in which it slides are pinned. That can leave one cell's modulus a fifth too high. The moduli are Voigt's averages, an upper bound. Neighbours are counted within 1.32 times the cation's usual distance to its three nearest anions, and their means are over the cations. The mean bond length averages each kind of bond's median. The formation energy is from the elements' crystals and molecules, whose runs had their own cutoff and k-meshes, with no correction. The electrons' responses are plain r²SCAN's. The spectrum is of independent electrons on a finer mesh, with the empty bands raised by HSE06's shift. Tauc's line is fitted where α is 30,000 to 200,000 per cm, and no gap is given where it ends well below the cells' lowest transitions. The index is at 633 nm, from ε∞ in a finite field, with that spectrum's dispersion.", "check_against_measurements": {"summary": "Against measurements on dense films and bulk glasses of oxides and oxynitrides, this method's mean error, and its root-mean-square error in a change, were: density 1% low and 5% (45 cases); Young's modulus 18% low and 21% (29 cases); index 1% high and 3% (34 cases); dielectric constant κ 3% low and 37% (76 cases); Tauc gap 13% low and 23% (31 cases, and 1 with no value). Over amorphous materials of all sorts, they were 1% high and 2% for 50 bond lengths, and 1% high and 13% for 53 coordination numbers. No formation energy or thermal conductivity was compared.", "properties": {"density": {"bar": "met", "least_change_taken_as_resolved": "12%"}, "Young's modulus": {"bar": "missed, with an error in a change of 21% (23% among films), against a bar of 11% and 64% for predicting no change", "least_change_taken_as_resolved": "26%"}, "refractive index": {"bar": "missed, with an error in a change of 4.1% among films, against a bar of 3.5% and 19% for predicting no change", "least_change_taken_as_resolved": "7%"}, "dielectric constant κ": {"bar": "missed, with an error in a change of 37% (45% among films), against a bar of 15% and 90% for predicting no change", "least_change_taken_as_resolved": "57%"}, "Tauc gap": {"bar": "missed, with an error in a change of 23%, against a bar of 9% and 39% for predicting no change", "least_change_taken_as_resolved": "26%"}, "mean bond length": {"bar": "missed, with an error in a change of 2.7% among films, against a bar of 2% and 22% for predicting no change", "least_change_taken_as_resolved": "4%"}, "mean coordination number": {"bar": "missed, with an error in a change of 13% (15% among films), against a bar of 10% and 69% for predicting no change", "least_change_taken_as_resolved": "17%"}}}, "atoms_in_the_cell": {"Mg": 5, "O": 65, "P": 4, "Si": 19, "Zr": 6}, "density_g_per_cm3": 2.803, "youngs_modulus_gpa": 68.898, "mean_coordination": 4.294, "mean_bond_length_angstrom": 1.764, "formation_energy_ev_per_atom": -2.983, "static_dielectric_constant": 6.069, "refractive_index": 1.597, "tauc_gap_ev": 5.877, "bulk_modulus_gpa": 42.33, "shear_modulus_gpa": 28.036, "electronic_dielectric_constant": 2.508, "hse06_gap_between_levels_at_gamma_ev": 5.174, "failures": [], "structure_from_the_learned_potential": {"cubic_cell_side_angstrom": 11.212, "positions_angstrom": {"Mg": [[5.676, 2.826, 6.907], [8.364, 3.431, 0.679], [10.975, 10.703, 1.311], [10.78, 9.928, 9.288], [8.629, 9.214, 5.554]], "O": [[4.859, 3.994, 10.638], [1.254, 4.13, 9.969], [7.805, 4.875, 4.176], [9.612, 3.067, 8.211], [1.589, 9.5, 4.35], [8.519, 1.22, 9.892], [5.063, 9.117, 9.669], [1.883, 3.33, 3.684], [8.869, 4.359, 10.353], [5.307, 0.212, 1.598], [8.822, 1.166, 3.672], [4.544, 5.887, 2.446], [3.259, 10.645, 11.036], [7.247, 4.895, 1.573], [5.538, 9.549, 7.066], [2.099, 5.46, 2.093], [5.749, 3.343, 3.337], [3.533, 3.253, 1.702], [10.527, 0.584, 8.4], [4.68, 1.342, 6.079], [7.245, 2.476, 5.386], [2.817, 8.158, 10.495], [9.606, 5.731, 2.408], [9.17, 8.246, 1.243], [0.653, 10.717, 10.735], [10.78, 2.191, 10.484], [2.098, 1.751, 10.85], [3.308, 8.355, 7.872], [5.587, 7.066, 8.006], [11.102, 0.904, 2.634], [10.681, 2.68, 4.366], [5.873, 4.518, 5.823], [6.902, 10.999, 10.911], [0.974, 8.867, 8.504], [4.749, 9.024, 1.111], [9.339, 1.05, 6.184], [8.172, 5.264, 7.845], [7.666, 7.636, 5.958], [3.822, 2.651, 8.282], [2.852, 7.797, 2.618], [1.813, 6.372, 8.923], [7.217, 11.007, 5.311], [10.258, 9.78, 6.664], [2.822, 6.076, 4.389], [0.843, 0.259, 6.347], [6.66, 2.337, 0.841], [9.168, 11.156, 0.762], [9.06, 9.198, 3.697], [0.508, 4.956, 5.201], [2.263, 0.274, 8.701], [4.924, 9.931, 3.53], [7.444, 7.179, 2.901], [1.585, 2.743, 6.192], [6.326, 2.962, 8.654], [4.921, 1.405, 10.344], [0.186, 6.392, 11.019], [8.907, 9.922, 9.783], [0.591, 8.936, 1.849], [3.179, 10.55, 6.211], [1.257, 7.421, 6.091], [6.955, 9.592, 2.089], [0.878, 3.404, 1.228], [10.579, 5.484, 8.669], [9.551, 2.877, 2.089], [0.568, 7.137, 3.597]], "P": [[3.179, 6.291, 2.874], [10.092, 1.919, 3.095], [8.439, 11.043, 10.669], [5.477, 9.975, 2.117]], "Si": [[0.857, 3.378, 4.924], [5.957, 1.011, 0.276], [8.023, 5.669, 2.759], [2.042, 0.228, 10.301], [9.219, 4.572, 8.835], [0.614, 5.583, 9.662], [1.422, 8.518, 3.149], [0.961, 2.876, 10.918], [9.859, 1.857, 9.209], [8.121, 1.123, 5.13], [6.628, 3.808, 4.554], [8.207, 8.574, 2.536], [2.125, 3.756, 2.168], [3.979, 9.236, 10.86], [4.974, 2.845, 9.487], [4.947, 8.515, 8.146], [2.189, 7.914, 8.996], [10.514, 0.163, 6.799], [1.231, 6.352, 4.937]], "Zr": [[10.713, 7.056, 1.503], [2.77, 1.351, 7.076], [5.11, 10.707, 5.541], [6.864, 6.169, 6.77], [5.357, 4.006, 1.391], [1.506, 9.44, 6.413]]}}, "structure_relaxed_by_dft": {"cubic_cell_side_angstrom": 11.192, "positions_angstrom": {"Mg": [[5.644, 2.83, 6.897], [8.35, 3.442, 0.676], [10.951, 10.684, 1.302], [10.741, 9.88, 9.265], [8.63, 9.19, 5.545]], "O": [[4.846, 4.005, 10.616], [1.257, 4.113, 9.967], [7.791, 4.872, 4.171], [9.588, 3.056, 8.204], [1.592, 9.491, 4.35], [8.492, 1.203, 9.874], [5.067, 9.109, 9.667], [1.895, 3.309, 3.691], [8.877, 4.386, 10.344], [5.294, 0.215, 1.602], [8.812, 1.157, 3.659], [4.541, 5.886, 2.452], [3.247, 10.619, 11.027], [7.238, 4.904, 1.567], [5.549, 9.55, 7.068], [2.104, 5.437, 2.097], [5.743, 3.335, 3.319], [3.533, 3.233, 1.685], [10.511, 0.577, 8.393], [4.67, 1.346, 6.065], [7.238, 2.474, 5.367], [2.822, 8.125, 10.487], [9.601, 5.733, 2.411], [9.143, 8.231, 1.223], [0.635, 10.684, 10.706], [10.741, 2.186, 10.484], [2.081, 1.731, 10.827], [3.312, 8.354, 7.865], [5.584, 7.056, 8.005], [11.079, 0.917, 2.607], [10.658, 2.674, 4.349], [5.843, 4.503, 5.808], [6.878, 10.979, 10.897], [0.968, 8.831, 8.503], [4.75, 9.007, 1.123], [9.322, 1.05, 6.177], [8.16, 5.255, 7.822], [7.637, 7.624, 5.923], [3.806, 2.648, 8.272], [2.84, 7.779, 2.603], [1.845, 6.338, 8.886], [7.204, 10.98, 5.296], [10.254, 9.761, 6.662], [2.818, 6.074, 4.384], [0.847, 0.27, 6.327], [6.654, 2.344, 0.835], [9.142, 11.111, 0.753], [9.077, 9.193, 3.687], [0.499, 4.949, 5.18], [2.26, 0.247, 8.674], [4.903, 9.904, 3.526], [7.432, 7.183, 2.905], [1.564, 2.748, 6.202], [6.318, 2.958, 8.637], [4.901, 1.41, 10.333], [0.201, 6.405, 10.964], [8.863, 9.891, 9.749], [0.583, 8.931, 1.842], [3.178, 10.532, 6.198], [1.256, 7.408, 6.098], [6.947, 9.595, 2.104], [0.871, 3.382, 1.245], [10.585, 5.452, 8.623], [9.517, 2.887, 2.094], [0.568, 7.127, 3.589]], "P": [[3.172, 6.283, 2.872], [10.068, 1.92, 3.08], [8.408, 11.007, 10.645], [5.469, 9.961, 2.123]], "Si": [[0.85, 3.37, 4.918], [5.942, 1.017, 0.282], [8.017, 5.675, 2.759], [2.029, 0.208, 10.274], [9.212, 4.569, 8.815], [0.634, 5.566, 9.627], [1.415, 8.515, 3.142], [0.95, 2.86, 10.912], [9.833, 1.845, 9.202], [8.107, 1.115, 5.116], [6.616, 3.8, 4.543], [8.202, 8.574, 2.532], [2.128, 3.734, 2.173], [3.976, 9.211, 10.855], [4.961, 2.845, 9.472], [4.952, 8.516, 8.144], [2.196, 7.888, 8.985], [10.502, 0.17, 6.789], [1.222, 6.346, 4.934]], "Zr": [[10.692, 7.054, 1.479], [2.765, 1.349, 7.052], [5.095, 10.684, 5.529], [6.84, 6.159, 6.753], [5.347, 4.021, 1.385], [1.502, 9.42, 6.41]]}}, "run_times": ["melt and quench on the learned potential PET-MAD-S 1.6 (with VASP's single points, to correct its pressure), 6 runs (99 to 102 atoms): 4,277 to 4,791 s each on 4 vCPUs (Intel Xeon).", "r²SCAN+rVV10 relaxation in VASP, 6 runs (99 to 102 atoms): 257 to 534 s each on 16 vCPUs (AMD EPYC, Intel Xeon).", "r²SCAN response to a field in VASP, 4 runs (99 to 102 atoms): 697 to 1,952 s each on 16 vCPUs (AMD EPYC, Intel Xeon).", "r²SCAN+rVV10 force constants in VASP, 4 runs (99 to 102 atoms): 611 to 860 s each on 16 vCPUs (AMD EPYC, Intel Xeon).", "r²SCAN+rVV10 elastic constants in VASP, 6 runs (99 to 102 atoms): 590 to 1,464 s each on 16 vCPUs (AMD EPYC, Intel Xeon).", "HSE06 levels in VASP, 4 runs (99 to 102 atoms): 129 to 218 s each on 16 vCPUs (AMD EPYC, Intel Xeon).", "r²SCAN optical spectrum in VASP, 4 runs (99 to 102 atoms): 716 to 835 s each on 16 vCPUs (AMD EPYC).", "r²SCAN response to a field in VASP (again, by damped steps, as the Born charges had missed their sum rule), 2 runs (99 to 101 atoms): 1,461 to 3,185 s each on 16 vCPUs (AMD EPYC, Intel Xeon)."]}